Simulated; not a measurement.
{"formula": "SrAu2ZnSn", "space_group": "I-4m2", "property": "surface energy and work function", "of": {"face": "(0 0 1)", "terminations": ["ZnSn, with Au at 1.58 Å beneath it as cut", "Au, with Sr at 1.38 Å beneath it as cut"]}, "method": {"name": "r²SCAN on a slab", "program": "dft", "known_error": "In our r²SCAN tests, work functions were 0.2 eV too low on average and up to 0.7 (37 faces of 16 crystals), and five elements' mean surface energies within 21% of measurement; compounds' are untested."}, "notes": ["The surface stress is rough: in our test on one face of a metal, it went from 0.8 to 1.9 N/m with the mesh and the thickness.", "The cut breaks 10.2 Au–Sn (2.72 Å), 10.2 Au–Zn (2.72 Å), 10.2 Sr–Sn (3.69 Å) and 10.2 Sr–Zn (3.69 Å) bonds per nm², for the two new faces together.", "The slab's two sides differ, so its energy and stress are their means, and any pair of numbers is in the order of the terminations.", "The slab is bare and stoichiometric. A learned potential (PET-OMat) chose its cut and starting positions, from which r²SCAN relaxed it, with its middle held. A reconstruction may have been missed, and no other thickness was tried.", "The values leave out spin–orbit coupling."], "structure": {"cell": {"a": 4.431, "c": 11.805}, "sites": [["Sr", "2a", 0, 0, 0], ["Au", "4e", 0, 0, 0.3835], ["Zn", "2c", 0, 0.5, 0.25], ["Sn", "2d", 0, 0.5, 0.75]], "relaxed_in": "r²SCAN", "starting_structure": "a calculated one from the Alexandria database", "slab": {"atoms": 15, "thickness_A": 17.7, "surface_cell": {"a": 4.43, "b": 4.43, "gamma": 90.0}}}, "values": {"mean_surface_energy_J_per_m2": 0.95, "work_function_eV": [4.39, 3.98], "mean_tensile_surface_stress_averaged_over_directions_N_per_m": 1.2, "outer_atoms_move_out_from_slab_middle_A": [{"Zn": -0.21, "Sn": 0.14}, {"Au": -0.07}]}, "ground_state": {"method": "r²SCAN", "program": "dft", "energy_above_hull_meV_per_atom": 39, "magnetic_order": "none"}, "notes_on_the_results": {"notes": ["Another cut of this face gives 0.86 J/m², as the mean of its two sides."]}, "run_times": {"this_property": ["The learned potential PET-OMat, first guess at the structure, which DFT may not use (5 atoms): 6 s on 4 vCPUs (AMD EPYC).", "The learned potential PET-OMat, screening and relaxations of candidate slabs, 3 runs (at most 112 atoms): from 27 s (1 face) to 3.2 min (13 faces) on 16 vCPUs (AMD EPYC), summing to 4.1 min.", "r²SCAN relaxation in a fixed cell, 5 runs (cell with vacuum): from 34 s (15 atoms, 81 k-points, 4 steps) to 4.4 min (40 atoms, 30 k-points, 6 steps) on 16 vCPUs, summing to 10 min.", "r²SCAN single point, 7 runs: from 40 s (15 atoms, 169 k-points, cell with vacuum) to 3.7 min (40 atoms, 63 k-points, cell with vacuum) on 16 vCPUs (Intel Xeon), summing to 13 min.", "r²SCAN single point, 3 runs (5 atoms): from 92 s (1,859 k-points) to 3.0 min (1,944 k-points) on 4 vCPUs (Intel Xeon), summing to 6.7 min.", "Together these used 7.8 vCPU-hours.", "These runs were for 5 cuts of its faces together."]}}